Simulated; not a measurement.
{"formula": "Ta8Pt", "space_group": "Fmmm", "property": "electric field gradients and quadrupole couplings", "method": {"name": "r²SCAN", "program": "dft", "known_error": "These runs use's own PAW data, which differ from the ground state's."}, "notes": ["The gradients are for atoms at rest. Vzz is the tensor's principal value of largest size. A coupling is the size of eQVzz/h, for the isotope's tabulated quadrupole moment Q (Stone, IAEA, INDC(NDS)-0833, 2021). A site's number counts its element's sites in the structure's order.", "Spin–orbit coupling is left out, which can move the gradients at and beside Ta and Pt. In our tests it moved some heavy elements' by next to nothing, and Bi's in Bi₂Se₃ by over half.", "We haven't compared a gradient at Pt with measurement, so the known error doesn't cover it."], "caution": "Some of these results are doubtful; see the notes after them.", "structure": {"cell": {"a": 4.667, "b": 9.901, "c": 13.693}, "sites": [["Ta", "8h", 0, 0.3344, 0], ["Ta", "8i", 0, 0, 0.3339], ["Ta", "16m", 0, 0.1662, 0.1667], ["Pt", "4a", 0, 0, 0]], "relaxed_in": "r²SCAN", "starting_structure": "a calculated one from the Alexandria database"}, "values": {"sites": {"Ta1": {"Vzz_1e21_V_per_m2": 14.2, "asymmetry": 0.26, "isotope": "181Ta", "quadrupole_coupling_size_MHz": 1088, "highest_NQR_line_MHz": 232}, "Ta2": {"Vzz_1e21_V_per_m2": -16.5, "asymmetry": 0.42, "isotope": "181Ta", "quadrupole_coupling_size_MHz": 1267, "highest_NQR_line_MHz": 267}, "Ta3": {"Vzz_1e21_V_per_m2": 3.5, "asymmetry": 0.77, "isotope": "181Ta", "quadrupole_coupling_size_MHz": 268, "highest_NQR_line_MHz": 53.8}, "Pt": {"Vzz_1e21_V_per_m2": -6.6, "asymmetry": 0.21, "Vzz_axis": "along c"}}}, "ground_state": {"method": "r²SCAN", "program": "dft", "energy_above_hull_meV_per_atom": 60, "magnetic_order": "none"}, "notes_on_the_results": {"notes": ["By Löwdin's projections in the DFT code, Pt's d orbitals hold 8.71 electrons, and dxy + dx²−y² − (dxz + dyz)/2 − dz² is −0.01, with z along the axis of Vzz. These counts move charge from anions to cations, so they compare only between sites with like neighbours, and to about 0.03 electron. A positive imbalance makes Vzz more positive, but uneven p orbitals, which aren't counted, often outweigh it.", "The gradient at Pt is what is left of large parts that cancel.", "At Ta1, Ta2 and Ta3, a coarser mesh of k-points may change the gradient by up to a quarter, or by 0.04 × 10²¹ V/m² where it is small.", "The remaining notes are on the crystal's structure and ground state.", "Another structure of this formula, one from Alexandria in space group I4/mmm, lies 46 meV per atom below the crystal."]}, "run_times": {"this_property": ["r²SCAN single point with electric field gradients (9 atoms, 2,592 k-points): 3.2 min on 4 vCPUs (Intel Xeon).", "r²SCAN single point with electric field gradients on a coarser k-mesh as a check (9 atoms, 1,372 k-points): 78 s on 4 vCPUs (Intel Xeon).", "r²SCAN single point (9 atoms, 648 k-points): 57 s on 4 vCPUs (Intel Xeon).", "Together these used 22 vCPU-minutes."]}}